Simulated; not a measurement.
{"formula": "BiAl(PO4)2", "space_group": "C2/m", "property": "electric field gradients and quadrupole couplings", "method": {"name": "r²SCAN", "program": "dft", "known_error": "In our tests on 74 crystals, 83 quadrupole couplings of various elements lay typically 10% from the measured ones, and within 25% four times in five, though small ones can be far off."}, "notes": ["The gradients are for atoms at rest. Vzz is the tensor's principal value of largest size. A coupling is the size of eQVzz/h, for the isotope's tabulated quadrupole moment Q (Stone, IAEA, INDC(NDS)-0833, 2021, and for Bi arXiv:2503.19488). A site's number counts its element's sites in the structure's order. The gradients are calculated with harder PAW data than usual, which can change the gradients at elements other than Bi by about a tenth.", "Spin–orbit coupling is left out, which can move the gradients at and beside Bi. In our tests it moved some heavy elements' by next to nothing, and Bi's in Bi₂Se₃ by over half.", "The remaining notes are on the crystal's structure and ground state.", "With spin–orbit coupling a gap in r²SCAN is usually too narrow, so it needn't be nearer the real one than the gap without."], "caution": "Some of these results are doubtful; see the notes after them.", "values": {"sites": {"Bi": {"Vzz_1e21_V_per_m2": -22.1, "asymmetry": 0.85, "Vzz_axis": "at 46° to its shortest bond (to O)", "isotope": "209Bi", "quadrupole_coupling_size_MHz": 226, "highest_NQR_line_MHz": 35.4}, "Al": {"Vzz_1e21_V_per_m2": -2.91, "asymmetry": 0.02, "isotope": "27Al", "quadrupole_coupling_size_MHz": 10.3, "highest_NQR_line_MHz": 3.09}, "P": {"Vzz_1e21_V_per_m2": -1.92, "asymmetry": 0.27}, "O1": {"Vzz_1e21_V_per_m2": 10.4, "asymmetry": 0.34, "isotope": "17O", "quadrupole_coupling_size_MHz": 6.42, "highest_NQR_line_MHz": 1.88}, "O2": {"Vzz_1e21_V_per_m2": 7.99, "asymmetry": 0.55, "isotope": "17O", "quadrupole_coupling_size_MHz": 4.95, "highest_NQR_line_MHz": 1.41}, "O3": {"Vzz_1e21_V_per_m2": 8.86, "asymmetry": 0.74, "isotope": "17O", "quadrupole_coupling_size_MHz": 5.48, "highest_NQR_line_MHz": 1.51}}}, "structure": {"cell": {"a": 7.886, "b": 5.163, "c": 6.901, "beta": 92.34}, "sites": [["Bi", "2a", 0, 0, 0], ["Al", "2c", 0, 0, 0.5], ["P", "4i", 0.3592, 0, 0.7198], ["O", "4i", 0.2253, 0, 0.5594], ["O", "4i", 0.2951, 0, 0.9269], ["O", "8j", 0.0282, 0.2534, 0.2973]], "relaxed_in": "r²SCAN", "starting_structure": "a calculated one from the Alexandria database"}, "ground_state": {"method": "r²SCAN", "program": "dft", "energy_above_hull_meV_per_atom": 24, "magnetic_order": "none"}, "notes_on_the_results": {"notes": ["By Löwdin's projections, Bi's p orbital along the axis of Vzz holds 0.48 electrons, and the two across it 0.42 each on average. These counts move charge from anions to cations, so they compare only between sites with like neighbours, and to about 0.03 electron. In our tests an imbalance of under 0.2 electron followed the gradient poorly.", "Where the asymmetry is near 1, Vzz's sign and axis say little.", "The remaining notes are on the crystal's structure and ground state.", "Without spin–orbit coupling, a wide gap in r²SCAN of an oxide of Bi is typically within about 10% of the measured edge of absorption."]}, "run_times": {"this_property": ["r²SCAN single point with electric field gradients (12 atoms, 288 k-points, 800 eV cutoff): 40 s on 4 vCPUs (AMD EPYC).", "r²SCAN single point (12 atoms, 288 k-points): 15 s on 4 vCPUs (AMD EPYC).", "Together these used 3.7 vCPU-minutes."]}}